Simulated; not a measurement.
{"formula": "Y5Rh", "space_group": "C2/m", "property": "plasma frequency and Fermi velocity", "method": {"name": "r²SCAN", "program": "The DFT code and BoltzTraP2 26.3.1", "known_error": "In our tests on 28 metals, its plasma frequencies missed the measured ones by 13% in the median and were mostly too high, most of all in the magnets Fe and FeSn, at 1.7 and 2.6 times the measured."}, "notes": ["BoltzTraP2 interpolated the bands from 428 irreducible k-points. The sums over the Fermi surface are at 300 K, without spin–orbit coupling. The plasma frequency is Drude's, unscreened. All electrons are taken to have one mean free path λ, which isn't calculated. Correlations that make electrons heavier are left out.", "These are the figures of the magnetic order that is given, and can change much with that order.", "The remaining notes are on the crystal's structure and ground state.", "r²SCAN can give a metal moments that are too large, or that the real one lacks, and can choose the wrong order."], "values": {"plasma_frequency_eV": 2.22, "rms_fermi_velocity_1e5_m_per_s": 2.72, "resistivity_times_mean_free_path_1e-16_ohm_m2": 28.9, "lowest_plasma_frequency_eV": 1.72, "highest_plasma_frequency_eV": 2.84, "resistivity_times_mean_free_path_along_best_axis_1e-16_ohm_m2": 19.0, "resistivity_times_mean_free_path_along_worst_axis_1e-16_ohm_m2": 44.3}, "structure": {"cell": {"a": 12.206, "b": 3.623, "c": 8.493, "beta": 111.86}, "sites": [["Y", "2a", 0, 0, 0], ["Y", "4i", 0.3306, 0, 0.2074], ["Y", "4i", 0.3718, 0, 0.6213], ["Rh", "2c", 0, 0, 0.5]], "relaxed_in": "r²SCAN", "starting_structure": "a calculated one from the Alexandria database"}, "ground_state": {"method": "r²SCAN", "program": "dft", "energy_above_hull_meV_per_atom": 86, "magnetic_order": "antiferromagnetic"}, "notes_on_the_results": {"notes": ["The plasma frequency is 2.84 eV along b, 1.94 at 11° from c and 1.72 at 11° from the normal to the bc plane, with a root mean square of 2.22. On their own k-mesh, these sums have 0.74 states per eV and atom at the Fermi level.", "The resistivity times λ is 19.0 × 10⁻¹⁶ Ω m² along b, 35.2 at 9° from the normal to the ab plane and 44.3 at 9° from a, with a harmonic mean of 28.9."]}, "run_times": {"this_property": ["r²SCAN single point with band energies, 5 runs (12 atoms, 288 k-points, spin-polarised): from 45 s (bands at 65 k-points) to 70 s (bands at 320 k-points) on 16 vCPUs (AMD EPYC), summing to 5.0 min.", "BoltzTraP2, band interpolation and Boltzmann transport, 3 runs (12 atoms, 20 bands): from 6 s (65 irreducible k-points) to 6 s (428 irreducible k-points) on 4 vCPUs (AMD EPYC), summing to 18 s.", "Together these used 81 vCPU-minutes."]}}